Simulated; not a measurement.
{"material": "SrSnO₃/La₀.₅Y₀.₅Sc₀.₇₅Lu₀.₂₅O₃ on PrScO₃(001)", "family": "junctions of perovskite oxides", "design": {"substrate": "PrScO3", "face": "001", "first": "SrSnO3", "second": "La0.5Y0.5Sc0.75Lu0.25O3"}, "junction": "SrSnO₃/La₀.₅Y₀.₅Sc₀.₇₅Lu₀.₂₅O₃ on PrScO₃(001)", "structure": "perovskite", "substrate": "PrScO₃", "face": "(001)", "method": {"program": "dft", "version": "0.2.0 for most permittivities and relaxations of superlattices", "settings": "PAW at 520 eV. Each layer is relaxed in r²SCAN as a strained bulk crystal. Its band edges are those of a dielectric-dependent hybrid, which is PBE0 with its share of exact exchange set once to the inverse of the layer's electronic permittivity in r²SCAN. r²SCAN adds the shifts from a finer k-mesh and from spin–orbit coupling. The potentials at the atoms of an r²SCAN superlattice line up the two layers, whose middles are held while the interfaces relax, and the barriers are the mean of its two interfaces'."}, "check_against_measurements": {"summary": "The barrier for holes was compared with five measured junctions (Schafranek et al., 2011; Treske et al., 2015; Baniecki et al., 2017; Kim et al., 2019; Hoffmann et al., 2026), which are too few for a verdict. Two of the five are photoemission values that their authors think 0.3 and 0.4 eV too small, and two more junctions were left out since laboratories disagree. Its mean error was 0.58 eV in a value, more than the measured values' mean size of 0.34 eV, and 0.43 eV in a change between two junctions, which beats predicting no change (0.73 eV) only through one of the five. Two barriers calculated as 1.1 eV were measured as 0.16 and 0.30 eV, and one calculated as −0.54 eV as 0.15 eV. HSE06, which hadn't been chosen beforehand, did better on the same five, with 0.37 eV in a value and 0.16 eV in a change. The barrier for electrons did worse than predicting no change, with a mean error of 1.2 eV on six junctions, whose values were derived from valence offsets and gaps, or from tunnelling fits that their authors call underestimates (Kim et al., 2017 and 2019; Cho et al., 2021). Alloys and the gaps are unchecked.", "properties": {"barrier for holes": {"bar": "missed, with too few cases, an error in a change of 0.43 eV, against a bar of 0.35 and 0.73 for predicting no change, and an error in a value of 0.58 eV, against a bar of 0.17", "least_change_taken_as_resolved": "0.75 eV"}}, "failed": {"barrier for electrons": "an error in a change of 0.83 eV, against a bar of 0.13 and 0.27 for predicting no change"}}, "warnings": "An alloy is one small ordered cell, the interfaces are undoped, and the atoms don't vibrate. Whether a layer could be grown, or would relax its strain, separate or take another structure, is untested. Each bulk layer keeps a centre of inversion, so a ferroelectric is calculated unpolarised. The superlattice's free planes can polarise. In five junctions with a titanate, barring their moves in the plane changed the r²SCAN line-up by up to 0.05 eV. Relaxed in the DFT code's r²SCAN, eleven alloys' lattice constants lay from 0.1% below to 0.8% above the interpolated ones, so an alloy's strains can be out by that much. Two B cations in equal amounts are in rock-salt order, whose gap may be far from a random alloy's. The layers share an AO plane at one interface and a BO₂ plane at the other, and the barriers are the mean of the two. Those planes leave no charge even where the cations' valences differ, so any electron gas is left out.", "definitions": "The barrier for electrons is the second layer's conduction edge less the first's, and that for holes is the first's valence edge less the second's. Of the four methods, the last is the result, and the only one that the check against measurements speaks of. The substrate only sets the lattice in the plane. Strain is positive under tension, against a lattice that in an alloy is interpolated linearly between calculated ones.", "barriers_from_the_first_layer_into_the_second_eV": {"r²SCAN": {"electrons": 2.305, "holes": -0.608}, "HSE06": {"electrons": 2.795, "holes": -0.557}, "dielectric-dependent hybrid": {"electrons": 2.72, "holes": -0.735}, "that hybrid with spin–orbit coupling": {"electrons": 2.72, "holes": -0.898}}, "calculated_alignment": "staggered (type II)", "layers": [{"material": "SrSnO₃", "is_an_ordered_model_of_an_alloy": false, "strains_along_the_cell_vectors_in_the_plane_percent": [-0.26, -0.26], "principal_strains_in_the_plane_percent": [-0.26, -0.26], "strain_along_the_growth_percent": 0.15, "mean_bonds_A": {"Sn–O": 2.058}, "mean_B_O_B_angles_degrees": {"in the plane": 158.0, "across the plane": 158.5}, "electronic_permittivity_r2scan": 3.97, "share_of_exact_exchange": 0.252, "orbitals_of_the_edges_r2scan": {"valence": {"O 2p": 0.992, "Sr 4p": 0.006}, "conduction": {"O 2s": 0.238, "O 2p": 0.206, "Sn 5s": 0.457, "Sr 4s": 0.008, "Sr 5s": 0.092}}, "gap_eV": {"r²SCAN": 2.667, "HSE06": 3.582, "dielectric-dependent hybrid": 4.326, "that hybrid with spin–orbit coupling": 4.331}, "structure_before_relaxing_A": {"symbols": ["O", "O", "O", "O", "O", "O", "O", "O", "O", "O", "O", "O", "Sn", "Sn", "Sn", "Sn", "Sr", "Sr", "Sr", "Sr"], "cell": [[5.708, 0.0, 0.0], [0.0, 5.708, 0.0], [0.0, 0.0, 8.106755]], "positions": [[1.2843, 1.5697, -0.202657], [4.1383, 1.2843, 0.202657], [1.5697, 4.4237, -0.202657], [4.4237, 4.1383, 0.202657], [0.285416, 0.0, 2.026689], [2.568584, 2.854, 2.026689], [1.2843, 1.5697, 4.256035], [4.1383, 1.2843, 3.85072], [1.5697, 4.4237, 4.256035], [4.4237, 4.1383, 3.85072], [-0.285416, 0.0, 6.080067], [3.139416, 2.854, 6.080067], [0.0, 0.0, 0.0], [2.854, 2.854, 0.0], [0.0, 0.0, 4.053378], [2.854, 2.854, 4.053378], [2.854, 0.0, 2.026689], [0.0, 2.854, 2.026689], [2.854, 0.0, 6.080067], [0.0, 2.854, 6.080067]]}, "structure_after_relaxing_A": {"symbols": ["O", "O", "O", "O", "O", "O", "O", "O", "O", "O", "O", "O", "Sn", "Sn", "Sn", "Sn", "Sr", "Sr", "Sr", "Sr"], "cell": [[5.708, 0.0, 0.0], [0.0, 5.708, 0.0], [0.0, 0.0, 8.106422]], "positions": [[1.233996, 1.618288, 7.82329], [4.087996, 1.235712, 0.283132], [1.620004, 4.472288, 7.82329], [4.474004, 4.089712, 0.283132], [0.377557, 0.073893, 2.026605], [2.476443, 2.927893, 2.026605], [1.233996, 1.618288, 4.336343], [4.087996, 1.235712, 3.770079], [1.620004, 4.472288, 4.336343], [4.474004, 4.089712, 3.770079], [5.330443, -0.073893, 6.079816], [3.231557, 2.780107, 6.079816], [0.0, 0.0, -0.0], [2.854, 2.854, -0.0], [0.0, 0.0, 4.053211], [2.854, 2.854, 4.053211], [2.884864, -0.151846, 2.026605], [-0.030864, 2.702154, 2.026605], [2.823136, 0.151846, 6.079816], [0.030864, 3.005846, 6.079816]]}}, {"material": "La₀.₅Y₀.₅Sc₀.₇₅Lu₀.₂₅O₃", "is_an_ordered_model_of_an_alloy": true, "strains_along_the_cell_vectors_in_the_plane_percent": [0.16, 0.16], "principal_strains_in_the_plane_percent": [0.16, 0.16], "strain_along_the_growth_percent": 0.18, "mean_bonds_A": {"Sc–O": 2.114, "Lu–O": 2.19}, "warning": "The spin–orbit shift of a valence edge with Lu 4f in it is r²SCAN's, and is too large. In LaLuO₃ the DFT code gives 0.21 eV in r²SCAN, and 0.04 eV in the hybrid itself.", "mean_B_O_B_angles_degrees": {"in the plane": 143.6, "across the plane": 140.3}, "electronic_permittivity_r2scan": 4.44, "share_of_exact_exchange": 0.225, "orbitals_of_the_edges_r2scan": {"valence": {"O 2p": 0.776, "Lu 4f": 0.197, "La 5d": 0.007, "Y 4d": 0.008}, "conduction": {"O 2p": 0.037, "Sc 3d": 0.617, "Lu 5d": 0.055, "La 5d": 0.098, "La 4f": 0.168, "Y 4d": 0.023}}, "gap_eV": {"r²SCAN": 4.364, "HSE06": 5.819, "dielectric-dependent hybrid": 6.311, "that hybrid with spin–orbit coupling": 6.153}, "structure_before_relaxing_A": {"symbols": ["O", "O", "O", "O", "O", "O", "O", "O", "O", "O", "O", "O", "Sc", "Sc", "Sc", "Lu", "La", "Y", "La", "Y"], "cell": [[5.708, 0.0, 0.0], [0.0, 5.708, 0.0], [0.0, 0.0, 8.051373]], "positions": [[1.2843, 1.5697, -0.201299], [4.1383, 1.2843, 0.201299], [1.5697, 4.4237, -0.201299], [4.4237, 4.1383, 0.201299], [0.285379, 0.0, 2.012843], [2.568621, 2.854, 2.012843], [1.2843, 1.5697, 4.226986], [4.1383, 1.2843, 3.824387], [1.5697, 4.4237, 4.226986], [4.4237, 4.1383, 3.824387], [-0.285379, 0.0, 6.03853], [3.139379, 2.854, 6.03853], [0.0, 0.0, 0.0], [2.854, 2.854, 0.0], [0.0, 0.0, 4.025687], [2.854, 2.854, 4.025687], [2.854, 0.0, 2.012843], [0.0, 2.854, 2.012843], [2.854, 0.0, 6.03853], [0.0, 2.854, 6.03853]]}, "structure_after_relaxing_A": {"symbols": ["O", "O", "O", "O", "O", "O", "O", "O", "O", "O", "O", "O", "Sc", "Sc", "Sc", "Lu", "La", "Y", "La", "Y"], "cell": [[5.708, 0.0, 0.0], [0.0, 5.708, 0.0], [0.009178, -0.04592, 8.073887]], "positions": [[1.128064, 1.696792, 7.575302], [4.021817, 1.161869, 0.458752], [1.695361, 4.500211, 7.615136], [4.589114, 3.965288, 0.498585], [0.592264, 0.333201, 2.010402], [2.106936, 3.037667, 1.967222], [1.053498, 1.725608, 4.618787], [4.001946, 1.05323, 3.581043], [1.715232, 4.608851, 4.492844], [4.66368, 3.936473, 3.4551], [5.124914, -0.379121, 6.063485], [3.610242, 2.624413, 6.106665], [-0.0, -0.0, 0.0], [2.854, 2.854, 0.0], [0.004589, -0.02296, 4.036944], [2.858589, 2.83104, 4.036944], [2.910836, -0.274203, 1.995372], [-0.079582, 2.548919, 1.959244], [2.806343, 0.228283, 6.078515], [0.08876, 3.113161, 6.114643]]}}], "superlattice": {"thicknesses_A": {"La₀.₅Y₀.₅Sc₀.₇₅Lu₀.₂₅O₃": 22.2, "SrSnO₃": 26.3}, "atoms_held": [1, 3, 6, 8, 11, 14, 17, 20, 23, 26, 29, 31, 34, 36, 39, 42, 45, 48, 51, 53, 56, 59, 63, 66, 70, 73, 76, 79, 82, 85, 89, 92, 95, 98, 102, 105, 108, 111, 115, 118], "structure_before_relaxing_A": {"symbols": ["O", "O", "O", "O", "O", "O", "O", "O", "O", "O", "O", "O", "O", "O", "O", "O", "O", "O", "O", "O", "O", "O", "O", "O", "O", "O", "O", "O", "O", "O", "O", "O", "O", "Sc", "Sc", "Sc", "Sc", "Sc", "Sc", "Sc", "Sc", "Lu", "Lu", "Lu", "La", "La", "La", "Y", "Y", "Y", "La", "La", "Y", "Y", "Y", "O", "O", "O", "O", "O", "O", "O", "O", "O", "O", "O", "O", "O", "O", "O", "O", "O", "O", "O", "O", "O", "O", "O", "O", "O", "O", "O", "O", "O", "O", "O", "O", "O", "O", "O", "O", "O", "O", "O", "Sn", "Sn", "Sn", "Sn", "Sn", "Sn", "Sn", "Sn", "Sn", "Sn", "Sn", "Sn", "Sn", "Sr", "Sr", "Sr", "Sr", "Sr", "Sr", "Sr", "Sr", "Sr", "Sr", "Sr", "Sr", "Sr"], "cell": [[5.708, 0.0, 0.0], [0.0, 5.708, 0.0], [0.02524, -0.12628, 48.549061]], "positions": [[1.144125, 1.616432, 48.050476], [1.128064, 1.696792, 7.575302], [1.137242, 1.650872, 15.649189], [4.030995, 1.115949, 8.532639], [4.040173, 1.070029, 16.606526], [1.711422, 4.419851, 48.09031], [1.695361, 4.500211, 7.615136], [1.704539, 4.454291, 15.689023], [4.598292, 3.919368, 8.572472], [4.60747, 3.873448, 16.646359], [0.592264, 0.333201, 2.010402], [0.601442, 0.287281, 10.084289], [0.61062, 0.241361, 18.158176], [2.106936, 3.037667, 1.967222], [2.116114, 2.991747, 10.041109], [2.125292, 2.945827, 18.114996], [1.053498, 1.725608, 4.618787], [1.062676, 1.679688, 12.692674], [1.071854, 1.633768, 20.766561], [4.001946, 1.05323, 3.581043], [4.011124, 1.00731, 11.65493], [4.020302, 0.96139, 19.728817], [1.715232, 4.608851, 4.492844], [1.72441, 4.562931, 12.566731], [1.733588, 4.517011, 20.640618], [4.66368, 3.936473, 3.4551], [4.672858, 3.890553, 11.528987], [4.682036, 3.844633, 19.602874], [5.124914, 5.328879, 6.063485], [5.134092, 5.282959, 14.137372], [3.610242, 2.624413, 6.106665], [3.61942, 2.578493, 14.180552], [3.628598, 2.532573, 22.254439], [-0.0, -0.0, -0.0], [0.009178, 5.66208, 8.073887], [0.018356, 5.61616, 16.147774], [2.863178, 2.80808, 8.073887], [2.872356, 2.76216, 16.147774], [0.004589, 5.68504, 4.036944], [0.013767, 5.63912, 12.110831], [0.022945, 5.5932, 20.184718], [2.858589, 2.83104, 4.036944], [2.867767, 2.78512, 12.110831], [2.876945, 2.7392, 20.184718], [2.910836, 5.433797, 1.995372], [2.920014, 5.387877, 10.069259], [2.929192, 5.341957, 18.143146], [5.628418, 2.548919, 1.959244], [5.637596, 2.502999, 10.033131], [5.646774, 2.457079, 18.107018], [2.806343, 0.228283, 6.078515], [2.815521, 0.182363, 14.152402], [0.08876, 3.113161, 6.114643], [0.097938, 3.067241, 14.18853], [0.107116, 3.021321, 22.262417], [1.259236, 1.492008, 23.946663], [1.259236, 1.492008, 32.053085], [1.259236, 1.492008, 40.159507], [4.113235, 1.109432, 24.512927], [4.113235, 1.109432, 32.619349], [4.113235, 1.109432, 40.725771], [4.087996, 1.235712, 0.283132], [1.645244, 4.346008, 23.946663], [1.645244, 4.346008, 32.053085], [1.645244, 4.346008, 40.159507], [4.499243, 3.963432, 24.512927], [4.499243, 3.963432, 32.619349], [4.499243, 3.963432, 40.725771], [4.474004, 4.089712, 0.283132], [0.402797, -0.052387, 26.2564], [0.402797, -0.052387, 34.362822], [0.402797, -0.052387, 42.469244], [2.501682, 2.801613, 26.2564], [2.501682, 2.801613, 34.362822], [2.501682, 2.801613, 42.469244], [1.259236, 1.492008, 28.566138], [1.259236, 1.492008, 36.67256], [1.259236, 1.492008, 44.778982], [4.113235, 1.109432, 27.999874], [4.113235, 1.109432, 36.106296], [4.113235, 1.109432, 44.212718], [1.645244, 4.346008, 28.566138], [1.645244, 4.346008, 36.67256], [1.645244, 4.346008, 44.778982], [4.499243, 3.963432, 27.999874], [4.499243, 3.963432, 36.106296], [4.499243, 3.963432, 44.212718], [5.355682, 5.507827, 22.203189], [5.355682, 5.507827, 30.309611], [5.355682, 5.507827, 38.416033], [5.355682, 5.507827, 46.522455], [3.256796, 2.653827, 30.309611], [3.256796, 2.653827, 38.416033], [3.256796, 2.653827, 46.522455], [0.02524, 5.58172, 24.229795], [0.02524, 5.58172, 32.336217], [0.02524, 5.58172, 40.442639], [2.87924, 2.72772, 24.229795], [2.879239, 2.72772, 32.336217], [2.87924, 2.72772, 40.442639], [2.854, 2.854, 0.0], [0.02524, 5.58172, 28.283006], [0.02524, 5.58172, 36.389428], [0.02524, 5.58172, 44.49585], [2.87924, 2.72772, 28.283006], [2.87924, 2.72772, 36.389428], [2.879239, 2.72772, 44.49585], [2.910104, 5.429874, 26.2564], [2.910104, 5.429874, 34.362822], [2.910103, 5.429874, 42.469244], [5.702376, 2.575874, 26.2564], [5.702376, 2.575874, 34.362822], [5.702376, 2.575874, 42.469244], [2.848376, 0.025566, 22.203189], [2.848376, 0.025566, 30.309611], [2.848376, 0.025566, 38.416033], [2.848376, 0.025566, 46.522455], [0.056104, 2.879566, 30.309611], [0.056104, 2.879566, 38.416033], [0.056104, 2.879566, 46.522455]]}, "structure_after_relaxing_A": {"symbols": ["O", "O", "O", "O", "O", "O", "O", "O", "O", "O", "O", "O", "O", "O", "O", "O", "O", "O", "O", "O", "O", "O", "O", "O", "O", "O", "O", "O", "O", "O", "O", "O", "O", "Sc", "Sc", "Sc", "Sc", "Sc", "Sc", "Sc", "Sc", "Lu", "Lu", "Lu", "La", "La", "La", "Y", "Y", "Y", "La", "La", "Y", "Y", "Y", "O", "O", "O", "O", "O", "O", "O", "O", "O", "O", "O", "O", "O", "O", "O", "O", "O", "O", "O", "O", "O", "O", "O", "O", "O", "O", "O", "O", "O", "O", "O", "O", "O", "O", "O", "O", "O", "O", "O", "Sn", "Sn", "Sn", "Sn", "Sn", "Sn", "Sn", "Sn", "Sn", "Sn", "Sn", "Sn", "Sn", "Sr", "Sr", "Sr", "Sr", "Sr", "Sr", "Sr", "Sr", "Sr", "Sr", "Sr", "Sr", "Sr"], "cell": [[5.708, 0.0, 0.0], [0.0, 5.708, 0.0], [0.02524, -0.12628, 48.549061]], "positions": [[1.194636, 1.598893, 48.25731], [1.128064, 1.696792, 7.575302], [1.142877, 1.641394, 15.635771], [4.030995, 1.115949, 8.532639], [4.030688, 1.063529, 16.600767], [1.772866, 4.459222, 48.273466], [1.695361, 4.500211, 7.615136], [1.696417, 4.449335, 15.684457], [4.598292, 3.919368, 8.572472], [4.595918, 3.878176, 16.693656], [0.552734, 0.319483, 2.03324], [0.601442, 0.287281, 10.084289], [0.613496, 0.246258, 18.157024], [2.151916, 3.008717, 1.976873], [2.116114, 2.991747, 10.041109], [2.116804, 2.948274, 18.116711], [1.057574, 1.738479, 4.614721], [1.062676, 1.679688, 12.692674], [1.017371, 1.675359, 20.706585], [3.998043, 1.060439, 3.58537], [4.011124, 1.00731, 11.65493], [4.042495, 1.012269, 19.676842], [1.730516, 4.627587, 4.467556], [1.72441, 4.562931, 12.566731], [1.647291, 4.463475, 20.63472], [4.673339, 3.93579, 3.44068], [4.672858, 3.890553, 11.528987], [4.669733, 3.856544, 19.71024], [5.124747, 5.325294, 6.063493], [5.134092, 5.282959, 14.137372], [3.616234, 2.626027, 6.110857], [3.61942, 2.578493, 14.180552], [3.567931, 2.628645, 22.288027], [0.05167, 0.002586, -0.025435], [0.009178, 5.66208, 8.073887], [0.015269, 5.621242, 16.151654], [2.863178, 2.80808, 8.073887], [2.863665, 2.760139, 16.155687], [-0.004153, 5.684038, 4.037838], [0.013767, 5.63912, 12.110831], [0.032518, 5.626355, 20.175257], [2.879836, 2.846493, 4.054195], [2.867767, 2.78512, 12.110831], [2.839114, 2.735788, 20.186048], [2.885028, 5.477391, 1.981525], [2.920014, 5.387877, 10.069259], [2.924418, 5.347397, 18.148559], [5.631339, 2.532293, 1.945946], [5.637596, 2.502999, 10.033131], [5.624945, 2.459392, 18.170071], [2.802906, 0.233139, 6.076909], [2.815521, 0.182363, 14.152402], [0.092558, 3.110799, 6.121132], [0.097938, 3.067241, 14.18853], [0.103334, 3.095614, 22.124371], [1.149592, 1.597152, 23.783115], [1.259236, 1.492008, 32.053085], [1.258977, 1.489587, 40.152829], [4.041925, 1.090887, 24.606108], [4.113235, 1.109432, 32.619349], [4.111253, 1.110053, 40.720617], [4.076061, 1.278284, 0.45835], [1.565413, 4.299368, 23.812151], [1.645244, 4.346008, 32.053085], [1.641828, 4.345582, 40.152227], [4.469188, 3.993795, 24.63284], [4.499243, 3.963432, 32.619349], [4.497041, 3.963853, 40.72016], [4.520606, 4.005581, 0.464552], [0.443618, -0.010707, 26.224259], [0.402797, -0.052387, 34.362822], [0.401981, -0.049069, 42.47112], [2.448477, 2.810889, 26.243716], [2.501682, 2.801613, 34.362822], [2.489207, 2.805573, 42.461133], [1.266568, 1.486878, 28.576711], [1.259236, 1.492008, 36.67256], [1.265047, 1.493809, 44.77893], [4.123702, 1.124382, 27.99438], [4.113235, 1.109432, 36.106296], [4.110124, 1.122416, 44.188205], [1.63998, 4.347064, 28.562043], [1.645244, 4.346008, 36.67256], [1.641424, 4.343687, 44.777801], [4.489307, 3.97913, 27.987985], [4.499243, 3.963432, 36.106296], [4.48618, 3.970209, 44.183498], [5.223866, 5.32029, 22.243043], [5.3567, 5.508452, 30.302449], [5.355682, 5.507827, 38.416033], [5.340879, 5.496497, 46.509483], [3.255211, 2.660353, 30.302908], [3.256796, 2.653827, 38.416033], [3.293393, 2.643332, 46.524257], [-0.032232, 5.617235, 24.207976], [0.02524, 5.58172, 32.336217], [0.023979, 5.581851, 40.444654], [2.894254, 2.746766, 24.220952], [2.879239, 2.72772, 32.336217], [2.876003, 2.728355, 40.441764], [2.822197, 2.86598, -0.010418], [0.03028, 5.588455, 28.270378], [0.02524, 5.58172, 36.389428], [0.012098, 5.586141, 44.501561], [2.872057, 2.727959, 28.274196], [2.87924, 2.72772, 36.389428], [2.880141, 2.734738, 44.486199], [2.916307, 5.410087, 26.303734], [2.910104, 5.429874, 34.362822], [2.905058, 5.431725, 42.462237], [5.685223, 2.578531, 26.255052], [5.702376, 2.575874, 34.362822], [5.697758, 2.575266, 42.46488], [2.809799, 0.113872, 22.217787], [2.848949, 0.025527, 30.315529], [2.848376, 0.025566, 38.416033], [2.847297, 0.054857, 46.471201], [0.054073, 2.881556, 30.312323], [0.056104, 2.879566, 38.416033], [0.062984, 2.904681, 46.498254]]}}, "run_times": ["r²SCAN relaxation of a strained layer in the DFT code, 4 runs (20 atoms): 38 to 142 s each on 16 vCPUs (AMD EPYC, Intel Xeon).", "r²SCAN bands and permittivity of a strained layer in the DFT code, 2 runs (20 atoms): 55 to 202 s each on 16 vCPUs (AMD EPYC, Intel Xeon).", "r²SCAN, HSE06, dielectric-dependent hybrid and spin–orbit levels of a strained layer in the DFT code, 2 runs (20 atoms): 189 to 312 s each on 16 vCPUs (AMD EPYC, Intel Xeon).", "r²SCAN relaxation of the superlattice (120 atoms): 298 s on 16 vCPUs (Intel Xeon)."]}